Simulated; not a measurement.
{"formula": "K2BaPa2O7", "space_group": "I4/mmm", "property": "spin–orbit splittings at the band edges", "method": {"name": "r²SCAN with spin–orbit coupling", "program": "dft", "known_error": "In our tests on 11 semiconductors with no atom heavier than tellurium, r²SCAN's split-off energies were typically 5% under the measured ones (in Carrier and Wei, arXiv:cond-mat/0403409), while its gaps are usually too narrow, and its spin splittings have had only one test against measurement (Sakano et al., arXiv:1205.3005)."}, "notes": ["The bands, and so the gap, were made self-consistent with spin–orbit coupling, with no atom moved.", "The crystal has an inversion, which with time reversal keeps every level twofold, so no band's spins are split.", "Coordinates of k are in the reciprocal axes of the conventional cell.", "The remaining notes are on the crystal's structure and ground state.", "Few compounds of Pa have been made, so a missing competing phase is likelier than usual.", "Where empty 5f levels set the gap, that in r²SCAN can be far narrower than a hybrid functional's, and we haven't tested it against measurement.", "With spin–orbit coupling a gap in r²SCAN is usually too narrow, so it needn't be nearer the real one than the gap without."], "values": {"r²SCAN_gap_without_the_coupling_eV": 3.52, "r²SCAN_gap_with_the_coupling_eV": 3.03, "valence_top_at": "Γ", "conduction_bottom_at": "zone-boundary point k = (0.5, 0.5, 0)", "valence_spin_splitting_meV": 0, "valence_spin_splitting_coefficient_α_eV_Å": 0, "conduction_spin_splitting_meV": 0, "conduction_spin_splitting_coefficient_α_eV_Å": 0}, "structure": {"cell": {"a": 4.407, "c": 22.429}, "sites": [["K", "4e", 0, 0, 0.1946], ["Ba", "2a", 0, 0, 0], ["Pa", "4e", 0, 0, 0.4007], ["O", "2b", 0, 0, 0.5], ["O", "4e", 0, 0, 0.3111], ["O", "8g", 0, 0.5, 0.0884]], "relaxed_in": "r²SCAN", "starting_structure": "a guess, made by putting other elements into another crystal's structure, and relaxing or resizing it with learned potentials"}, "ground_state": {"method": "r²SCAN", "program": "dft", "energy_above_hull_meV_per_atom": 0, "magnetic_order": "none"}, "notes_on_the_results": {"notes": ["Without the coupling, neither edge is a threefold level that lies clear of the other bands, so no split-off energy is given."]}, "run_times": {"this_property": ["r²SCAN+SOC single point with band energies (12 atoms, 49 k-points, with a search for the band edges over many further k-points): 23 s on 16 vCPUs (Intel Xeon)."]}}